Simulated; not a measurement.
{"formula": "C6H4N2O7U", "space_group": "P2_12_12_1", "property": "magnetic ground state among collinear orders", "method": {"name": "r²SCAN+rVV10", "program": "dft", "known_error": "On compounds of Ce, Yb and the actinides in our tests, it told rightly whether a magnet has a net moment or is an antiferromagnet in 29 of 41, and gave moments to 30 of 43 that have no magnetic order. Its competing phases and elements may have used any of our builds. Put on one zero, their energies agreed within 0.13 meV per atom in nine of ten, but about one magnetic run in fifty ended in another state."}, "notes": ["The values leave out spin–orbit coupling.", "Where empty 5f levels set the gap, that in r²SCAN+rVV10 can be far narrower than a hybrid functional's, and we haven't tested it against measurement.", "With spin–orbit coupling a gap in r²SCAN+rVV10 is usually too narrow, so it needn't be nearer the real one than the gap without."], "caution": "Some of these results are doubtful; see the notes after them.", "structure": {"cell": {"a": 8.826, "b": 9.85, "c": 10.294}, "sites": [["U", "4a", 0.0931, 0.0835, 0.46], ["C", "4a", 0.01, 0.3719, 0.3063], ["C", "4a", 0.0535, 0.4279, 0.4354], ["C", "4a", 0.059, 0.5648, 0.4676], ["C", "4a", 0.1256, 0.3713, 0.6414], ["C", "4a", 0.1296, 0.5085, 0.6742], ["C", "4a", 0.1621, 0.2556, 0.7308], ["O", "4a", 0.0059, 0.2445, 0.2981], ["O", "4a", 0.0177, 0.9521, 0.285], ["O", "4a", 0.0939, 0.566, 0.9783], ["O", "4a", 0.1668, 0.1403, 0.6739], ["O", "4a", 0.1871, 0.8664, 0.5274], ["O", "4a", 0.183, 0.2785, 0.8475], ["O", "4a", 0.2222, 0.8921, 0.8965], ["N", "4a", 0.089, 0.3333, 0.5221], ["N", "4a", 0.0984, 0.6044, 0.587], ["H", "4a", 0.0324, 0.6421, 0.3961], ["H", "4a", 0.1387, 0.7901, 0.5737], ["H", "4a", 0.1582, 0.5396, 0.7722], ["H", "4a", 0.2537, 0.1792, 0.9565]], "relaxed_in": "r²SCAN+rVV10", "starting_structure": "a measured one from the Crystallography Open Database"}, "values": {"magnetic_order": "none", "kind_of_order_is_decided_in_this_method": true, "net_moment_μB_per_formula_unit": 0.0}, "ground_state": {"method": "r²SCAN+rVV10", "program": "dft", "energy_above_hull_meV_per_atom": 167}, "notes_on_the_results": {"notes": ["An estimate puts this formula's other structure higher. It rests on a stored DFT result in the DFT code's r²SCAN, shifted by a fit to the scale of the DFT code's r²SCAN+rVV10. Only the shift depends on a structure that a learned potential relaxed.", "No moments survive from a start with parallel spins.", "The ground state's band edges weren't searched for again with spin–orbit coupling, so its gap with that may be too wide."]}}